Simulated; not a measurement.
{"formula": "Ba2YbBiO6", "space_group": "R-3", "property": "orbital make-up of the electronic states", "method": {"name": "r²SCAN, with Löwdin's projections of the states", "program": "our DFT code", "known_error": "In our tests on 61 crystals, our DFT code and VASP agreed within 0.05 eV on a centre and 1 point on a share nine times in ten, but another choice of orbitals often changes a share by 10 to 60% of itself, and typically moves a centre by 0.1 eV, or by 0.3 for an early metal's d and 0.7 for a metal's p."}, "notes": ["Our DFT code projects the states on free atoms' orbitals, made orthogonal by Löwdin's method, and our own script averages over energy, so counts and shares are approximate.", "A shell's centre is the mean energy of the middle 80% of its filled states, over all its element's atoms, and its marks are the means around their 10% and 90% points. Its count includes its share of the bonds, so a formally empty shell has one too.", "What a shell has below the lowest energy that is counted, as in the 2s bands of N, O and F, is left out, so its count can be short.", "Energies are from the valence-band top, and states are counted down to −12 eV, or −17 for Ba 5p and Bi 6s. A shell may have gaps between its marks, so its centre is a mean and needn't be a level. Weight in a distant band can pull a mark far out, and the centre too.", "The shares of the highest filled and the lowest empty state are means over any states that are degenerate with them. Those within 0.3 eV can differ, since a flatter band nearby can outweigh that state.", "The rest of the states lies in shells that aren't named, such as most elements' outer s, or in no orbital, as between the atoms. Most metals' empty p shells aren't projected on, so their neighbours' counts and shares take in part of that weight.", "The empty d shell of Ba is projected on for the shares, and not for the counts.", "The d shells of Ba and Yb are wide enough to take in part of the neighbours' states, so their weight in the filled states can be too high.", "These states are calculated without spin–orbit coupling, which would split Ba 5p, Bi 6p and Yb 4f, and could mix or swap the make-up of the band edges.", "The remaining notes are on the crystal's structure and ground state.", "r²SCAN binds trivalent Yb too weakly, by about 0.6 eV for each Yb atom beyond its usual error, and divalent YbCl₂ by 0.4, in our tests against measurement. It also puts Yb's filled 4f levels too high, which narrows the gap of a compound of divalent Yb or closes it.", "The ground state leaves out spin–orbit coupling, which may narrow or close its gap.", "Beside the open 4f shell of trivalent Ce, Eu or Yb, the gap in r²SCAN usually opens at the 4f levels, and was 4 to 8 times too narrow in our tests on five oxides.", "r²SCAN can choose the wrong magnetic order, or give one to a crystal that really has none."], "caution": "The crystal's structure or ground state is in some doubt; see the notes after the results.", "values": {"filled_shells": {"Ba 5p": {"electrons_per_atom": 5.9, "centre_eV": -11.07, "lower_mark_eV": -11.2, "upper_mark_eV": -10.4}, "Yb 5d": {"electrons_per_atom": 1.4, "centre_eV": -2.82, "lower_mark_eV": -7.9, "upper_mark_eV": -1.8}, "Yb 4f": {"electrons_per_atom": 13.0, "centre_eV": -1.34, "lower_mark_eV": -2.4, "upper_mark_eV": -0.3}, "Bi 6s": {"electrons_per_atom": 1.0, "centre_eV": -8.87, "lower_mark_eV": -9.0, "upper_mark_eV": -8.7}, "Bi 6p": {"electrons_per_atom": 1.1, "centre_eV": -4.27, "lower_mark_eV": -4.7, "upper_mark_eV": -3.3}, "O 2p": {"electrons_per_atom": 5.1, "centre_eV": -2.05, "lower_mark_eV": -4.5, "upper_mark_eV": -0.9}}, "shares_within_0.3_eV_of_the_valence_band_top_percent": {"Yb 4f": 78, "O 2p": 20, "the rest": 1}, "shares_within_0.3_eV_of_the_conduction_band_bottom_percent": {"Yb 4f": 90, "O 2p": 8, "Bi 6s": 1, "the rest": 1}, "shares_of_the_highest_filled_state_percent": {"Yb 4f": 63, "O 2p": 35, "the rest": 2}, "shares_of_the_lowest_empty_state_percent": {"Yb 4f": 91, "O 2p": 5, "Bi 6s": 1, "the rest": 1}}, "structure": {"cell": {"a": 6.056, "c": 14.709}, "sites": [["Ba", "6c", 0, 0, 0.2504], ["Yb", "3a", 0, 0, 0], ["Bi", "3b", 0, 0, 0.5], ["O", "18f", 0.0079, 0.4654, 0.2486]], "relaxed_in": "r²SCAN", "starting_structure": "a calculated one from the Materials Project"}, "ground_state": {"method": "r²SCAN", "program": "our DFT code", "energy_above_hull_meV_per_atom": 0, "magnetic_order": "antiferromagnetic"}, "notes_on_the_results": {"notes": ["The highest energy at which Ba 5p holds most of the states is −10.86 eV, and the next band begins 1.60 eV above that.", "The remaining notes are on the crystal's structure and ground state.", "A further run with spin–orbit coupling ended with markedly other moments than the ground state's, which may or may not be the coupling's doing."]}, "run_times": {"this_property": ["Our DFT code, r²SCAN single point with density of states, 2 runs (20 atoms, 100 k-points, 567-point k-mesh for the density of states, spin-polarised): 6.2 to 6.6 min each on 16 vCPUs (AMD EPYC).", "Of these, the runs added for the analysis of the shells (methods run: r²SCAN) used 1.8 vCPU-hours.", "Of these, the runs added for the analysis of the band edges (methods run: r²SCAN) used 99 vCPU-minutes.", "A calculation may also rest on runs that weren't added for it."]}}